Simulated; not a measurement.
{"formula": "AmPt", "space_group": "Cmcm", "property": "relaxed structure and formation energy", "method": {"name": "r²SCAN", "program": "dft", "known_error": "On compounds of Pa to Cm in our tests, with or without rVV10, it missed over 50 measured formation enthalpies by 0.07 to 0.08 eV per atom and 147 volumes by 2.2% on average."}, "notes": ["DFT took every step of the relaxation. No distortion of lower symmetry was looked for, except any that an order of spins or orbitals brings, so the crystal may be unstable against one.", "The values with spin–orbit coupling rest on a further run, with no atom moved and the spins started along c. All the others leave it out. With Pa to Cm we haven't tested the coupling's effect on the formation energy against measurement, and it can differ much between functionals and between programs.", "The hull is built from a list of measured and predicted phases of these elements, in the same method. Most of those were relaxed by a learned potential and then loosely by DFT, which in a few left the potential's cell as it was.", "In our tests the cohesive energies of 22 transition metals missed by 0.4 eV per atom on average, and a compound carries its elements' errors in proportion.", "In our tests the cohesive energies of Th to Cm missed by up to 1 eV per atom.", "The density takes Am's mass number as 243.", "The states at the Fermi level are averaged over about 0.1 eV.", "Nearly all the compounds of Am from which the hull is built are copies of like elements' compounds, so a missing competing phase is likelier than usual.", "A partly filled 5f shell has several states in r²SCAN, and a calculation can end in one that is up to 0.1 eV per atom above the lowest, with another gap and another ranking of the magnetic orders. In our tests, r²SCAN's volumes for metals with moments on americium ran from 4 to 15% too large. In our tests against measurement, r²SCAN bound trivalent americium too weakly, by about 0.8 eV for each Am atom, and tetravalent by 0.4. So it can make americium divalent where it really isn't.", "The moments on americium are the spins alone, without the orbital moment. In trivalent americium, the usual kind, the orbital moment cancels the spin, so americium may really have no moment.", "Americium has no stable isotope, so this crystal is radioactive.", "DFT can miss strong correlation in the 5f bands of americium, so the real states at the Fermi level may be quite different.", "r²SCAN can give a metal moments that are too large, or that the real one lacks, and can choose the wrong order."], "caution": "Some of these results are doubtful; see the notes after them.", "values": {"formation_energy_eV_per_atom": -1.011, "energy_above_hull_meV_per_atom": 0, "cohesive_energy_eV_per_atom": 5.0, "band_gap_eV": 0.0, "states_at_fermi_level_per_eV_per_atom": 1.28, "unenhanced_sommerfeld_coefficient_mJ_per_K2_per_mol_of_atoms": 3.03, "density_g_per_cm3": 15.43, "volume_Å3_per_atom": 23.58, "magnetic_order": "ferromagnetic", "kind_of_order_is_decided_in_this_method": true, "net_moment_μB_per_formula_unit": 6.77, "formation_energy_with_spin_orbit_eV_per_atom": -1.032, "band_gap_with_spin_orbit_eV": 0.0, "states_at_fermi_level_with_spin_orbit_per_eV_per_atom": 1.54, "dimensions_of_bonding": 3, "is_polar": false, "nearest_neighbours_Å": {"Pt–Pt": 2.85, "Am–Pt": 3.0}, "neighbours": {"Am": "7 Pt (4 at 3.00, 1 at 3.01 and 2 at 3.17 Å)", "Pt": "2 Pt at 2.85 Å and 7 Am (4 at 3.00, 1 at 3.01 and 2 at 3.17 Å)"}, "shortest_distances_of_other_pairs_Å": {"Am–Am": 3.76}, "lowest_mixture_of_other_formulas": [{"formula": "Am5Pt4", "space_group": "Pnma", "share_of_atoms": 0.75, "formation_energy_eV_per_atom": -0.971, "structure_is_by_analogy": true}, {"formula": "AmPt2", "space_group": "Fd-3m", "share_of_atoms": 0.25, "formation_energy_eV_per_atom": -1.013, "structure_is_by_analogy": true}], "energy_above_that_mixture_meV_per_atom": -29}, "structure": {"cell": {"a": 3.989, "b": 10.956, "c": 4.317}, "sites": [["Am", "4c", 0, 0.1404, 0.25], ["Pt", "4c", 0, 0.415, 0.25]], "relaxed_in": "r²SCAN", "before_relaxation": {"source": "a guess, made by putting other elements into another crystal's structure, with its cell estimated from like compounds, by learned potentials and a fit to DFT's volumes", "space_group": "Cmcm", "cell": {"a": 3.92, "b": 10.759, "c": 4.486}, "sites": [["Am", "4c", 0, 0.1377, 0.25], ["Pt", "4c", 0, 0.4128, 0.25]]}}, "notes_on_the_results": {"notes": ["The formation energy is relative to distorted double hcp Am (antiferromagnetic in r²SCAN, unlike the real metal) and fcc Pt.", "Another structure of this formula, one built by analogy with a form of NdPt, in space group Pnma, lies 15 meV per atom above the crystal.", "The relaxed crystal is itself among the listed phases, one built by analogy with a form of NdPt.", "Spin–orbit coupling's change in the states at the Fermi level is so large that it may come from a sharp peak in the density of states, and is then unreliable."]}, "run_times": {"relaxation_and_ground_state": ["r²SCAN single point, 8 runs (spin-polarised): from 26 s (4 atoms, 120 k-points) to 1.7 min (8 atoms, 240 k-points, light settings) on 4 vCPUs (Intel Xeon), summing to 8.5 min.", "r²SCAN single point, 7 runs (spin-polarised): from 15 s (8 atoms, 240 k-points, light settings) to 5.7 min (8 atoms, 1,152 k-points) on 16 vCPUs (Intel Xeon), summing to 9.6 min.", "r²SCAN relaxation, 4 runs (spin-polarised): from 57 s (4 atoms, 420 k-points, 7 steps) to 3.8 min (8 atoms, 200 k-points, 5 steps) on 16 vCPUs (Intel Xeon), summing to 11 min.", "r²SCAN single point with band energies (4 atoms, 2,304 k-points, bands at 358 k-points, spin-polarised): 81 s on 16 vCPUs (Intel Xeon).", "r²SCAN single point with density of states (4 atoms, 1,755 k-points, spin-polarised): 62 s on 16 vCPUs (Intel Xeon).", "r²SCAN+SOC single point with density of states (4 atoms, 1,755 k-points): 11 min on 16 vCPUs (Intel Xeon).", "Together these used 9.7 vCPU-hours."]}}